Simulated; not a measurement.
{"formula": "K4Si23", "space_group": "Pm-3n", "property": "relaxed structure and formation energy", "method": {"name": "r²SCAN", "program": "dft", "known_error": "On alloys and other crystals with few anions or none in our tests, it missed measured formation enthalpies by 0.05 eV per atom and volumes by 1.5% on average. Its competing phases and elements may have used any of our builds. Put on one zero, their energies agreed within 0.13 meV per atom in nine of ten, but about one magnetic run in fifty ended in another state."}, "notes": ["A learned potential took the relaxation's first steps, and DFT finished it. No distortion of lower symmetry was looked for, except any that an order of spins or orbitals brings, so the crystal may be unstable against one.", "The hull is built from a list of measured and predicted phases of these elements, in the same method. Most of those were relaxed by a learned potential and then loosely by DFT, which in a few left the potential's cell as it was.", "The states at the Fermi level are averaged over about 0.1 eV.", "A label such as K1 counts that element's sites, in the structure's order.", "The formation energy is relative to bcc K and diamond Si.", "Our list of phases has no other structure of this formula, so none was compared."], "structure": {"cell": {"a": 10.294}, "sites": [["K", "2a", 0, 0, 0], ["K", "6c", 0.25, 0, 0.5], ["Si", "6d", 0.25, 0.5, 0], ["Si", "16i", 0.1849, 0.1849, 0.1849], ["Si", "24k", 0, 0.1186, 0.3066]], "relaxed_in": "r²SCAN", "before_relaxation": {"source": "a calculated one from the Materials Project", "space_group": "Pm-3n", "cell": {"a": 10.285}, "sites": [["K", "2a", 0, 0, 0], ["K", "6c", 0.25, 0, 0.5], ["Si", "6d", 0.25, 0.5, 0], ["Si", "16i", 0.185, 0.185, 0.185], ["Si", "24k", 0, 0.1184, 0.3066]]}}, "values": {"formation_energy_eV_per_atom": -0.031, "energy_above_hull_meV_per_atom": 11, "cohesive_energy_eV_per_atom": 4.13, "band_gap_eV": 0.0, "states_at_fermi_level_per_eV_per_atom": 0.37, "unenhanced_sommerfeld_coefficient_mJ_per_K2_per_mol_of_atoms": 0.87, "density_g_per_cm3": 2.44, "volume_Å3_per_atom": 20.2, "magnetic_order": "none", "dimensions_of_bonding": 3, "is_polar": false, "nearest_neighbours_Å": {"Si–Si": 2.32, "K–Si": 3.3}, "neighbours": {"K1": "20 Si (8 at 3.30 and 12 at 3.38 Å)", "K2": "24 Si at 3.48 to 3.97 Å", "Si1": "4 Si at 2.41 Å and 4 K at 3.64 Å", "Si2": "4 Si (1 at 2.32 and 3 at 2.38 Å) and 4 K (1 at 3.30 and 3 at 3.82 Å) [12 more Si at 3.81 to 3.87 Å]", "Si3": "4 Si (2 at 2.38, 1 at 2.41 and 1 at 2.44 Å) and 4 K (1 at 3.38, 2 at 3.48 and 1 at 3.97 Å) [10 more Si at 3.82 to 3.91 Å]"}, "lowest_mixture_of_other_formulas": [{"formula": "Si", "share_of_atoms": 0.704}, {"formula": "KSi", "space_group": "P-43n", "share_of_atoms": 0.296, "formation_energy_eV_per_atom": -0.142, "structure_is_from": "the Materials Project"}], "energy_above_that_mixture_meV_per_atom": 11}, "measured": ["Measured: density 2.39 g/cm³ (single crystal, directly measured, not X-ray density).", "Measured: density 2.439 g/cm³ (single crystal, X-ray).", "Measured: volume 20.24 Å³/atom (diffraction)."], "notes_on_the_results": {"notes": ["The relaxed crystal is itself among the listed phases, one from the Materials Project, and the Materials Project or the COD lists a sample in its space group.", "No moments survive from a start with parallel spins.", "Its Fermi level lies about 0.7 eV above a gap of about 1.3 eV, with 8 electrons between them for every 54 atoms."]}, "run_times": {"relaxation_and_ground_state": ["The learned potential PET-MAD, first guess at the structure, which DFT may not use (54 atoms): 16 s on 4 vCPUs (Intel Xeon).", "r²SCAN single point, 4 runs (54 atoms): from 7 s (32 k-points, light settings) to 14 s (3×3×3 k-mesh, spin-polarised) on 16 vCPUs (AMD EPYC), summing to 44 s.", "r²SCAN relaxation (54 atoms, 54 k-points, 4 steps): 15 s on 16 vCPUs (AMD EPYC).", "r²SCAN single point with band energies, 2 runs (54 atoms, 54 k-points, bands at 19 k-points): 25 to 27 s each on 16 vCPUs (Intel Xeon).", "Together these used 31 vCPU-minutes."]}}